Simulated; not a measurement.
{"formula": "GaGeSb", "space_group": "P-3m1", "property": "plasma frequency and Fermi velocity", "method": {"name": "r²SCAN+rVV10", "program": "The DFT code and BoltzTraP2 26.3.1", "known_error": "In our tests on 28 metals, its plasma frequencies missed the measured ones by 13% in the median and were mostly too high, most of all in the magnets Fe and FeSn, at 1.7 and 2.6 times the measured."}, "notes": ["BoltzTraP2 interpolated the bands from 8394 irreducible k-points. The sums over the Fermi surface are at 300 K, without spin–orbit coupling. The plasma frequency is Drude's, unscreened. All electrons are taken to have one mean free path λ, which isn't calculated. Correlations that make electrons heavier are left out."], "caution": "Some of these results are doubtful; see the notes after them.", "structure": {"cell": {"a": 4.217, "c": 10.378}, "sites": [["Ga", "2c", 0, 0, 0.1177], ["Ge", "2d", "1/3", "2/3", 0.465], ["Sb", "2d", "1/3", "2/3", 0.2107]], "relaxed_in": "r²SCAN+rVV10", "starting_structure": "a calculated one from the Alexandria database"}, "values": {"plasma_frequency_eV": 1.06, "rms_fermi_velocity_1e5_m_per_s": 4.35, "resistivity_times_mean_free_path_1e-16_ohm_m2": 210, "lowest_plasma_frequency_eV": 0.78, "highest_plasma_frequency_eV": 1.18, "resistivity_times_mean_free_path_along_best_axis_1e-16_ohm_m2": 182, "resistivity_times_mean_free_path_along_worst_axis_1e-16_ohm_m2": 301}, "ground_state": {"method": "r²SCAN+rVV10", "program": "dft", "energy_above_hull_meV_per_atom": 83, "magnetic_order": "none"}, "notes_on_the_results": {"notes": ["The plasma frequency is 1.18 eV in the ab plane and 0.78 along c, with a root mean square of 1.06.", "The resistivity times λ is 182 × 10⁻¹⁶ Ω m² in the ab plane and 301 along c, with a harmonic mean of 210.", "In this method it has few carriers, whose number rests on a slight overlap of the bands, so these figures are only rough."]}, "run_times": {"this_property": ["r²SCAN+rVV10 single point with band energies (6 atoms, 400 k-points, bands at 68 k-points): 15 s on 4 vCPUs (AMD EPYC).", "r²SCAN+rVV10 single point with band energies, 12 runs (6 atoms, 400 k-points): from 6 s (bands at 168 k-points) to 35 s (bands at 2,719 k-points) on 16 vCPUs (AMD EPYC), summing to 3.2 min.", "BoltzTraP2, band interpolation and Boltzmann transport, 5 runs (6 atoms, 5 bands): from 3 s (68 irreducible k-points) to 58 s (2,719 irreducible k-points) on 4 vCPUs (AMD EPYC), summing to 81 s.", "BoltzTraP2, band interpolation and Boltzmann transport (6 atoms, 5 bands, 8,394 irreducible k-points): 6.1 min on 32 vCPUs (Intel Xeon).", "Together these used 4.2 vCPU-hours."]}}